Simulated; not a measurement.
{"formula": "ScPtAu2", "space_group": "P4mm", "property": "relaxed structure and formation energy", "method": {"name": "r²SCAN", "program": "dft", "known_error": "On alloys and other crystals with few anions or none in our tests, it missed measured formation enthalpies by 0.05 eV per atom and volumes by 1.5% on average. Its competing phases and elements may have used any of our builds. Put on one zero, their energies agreed within 0.13 meV per atom in nine of ten, but about one magnetic run in fifty ended in another state."}, "notes": ["A learned potential took the relaxation's first steps, and DFT finished it. No distortion of lower symmetry was looked for, except any that an order of spins or orbitals brings, so the crystal may be unstable against one.", "The values with spin–orbit coupling rest on a further run, with no atom moved. All the others leave it out.", "The hull is built from a list of measured and predicted phases of these elements, in the same method. Most of those were relaxed by a learned potential and then loosely by DFT, which in a few left the potential's cell as it was.", "In our tests the cohesive energies of 22 transition metals missed by 0.4 eV per atom on average, and a compound carries its elements' errors in proportion.", "The states at the Fermi level are averaged over about 0.1 eV.", "A label such as Au1 counts that element's sites, in the structure's order.", "The formation energy is relative to hcp Sc (ferromagnetic in r²SCAN, unlike the real metal; the moments lower that metal by about 40 meV per Sc atom), fcc Pt and fcc Au.", "Our list of phases has no other structure of this formula, so none was compared."], "structure": {"cell": {"a": 3.527, "c": 5.649}, "sites": [["Sc", "1a", 0, 0, 0], ["Pt", "1b", 0.5, 0.5, 0.2281], ["Au", "1a", 0, 0, 0.4886], ["Au", "1b", 0.5, 0.5, 0.7304]], "relaxed_in": "r²SCAN", "before_relaxation": {"source": "a calculated one from the Alexandria database", "space_group": "P4mm", "cell": {"a": 3.547, "c": 5.718}, "sites": [["Sc", "1a", 0, 0, 0], ["Pt", "1b", 0.5, 0.5, 0.2268], ["Au", "1a", 0, 0, 0.4872], ["Au", "1b", 0.5, 0.5, 0.7314]]}}, "values": {"formation_energy_eV_per_atom": -0.773, "energy_above_hull_meV_per_atom": 68, "cohesive_energy_eV_per_atom": 4.91, "band_gap_eV": 0.0, "states_at_fermi_level_per_eV_per_atom": 0.26, "unenhanced_sommerfeld_coefficient_mJ_per_K2_per_mol_of_atoms": 0.61, "density_g_per_cm3": 14.98, "volume_Å3_per_atom": 17.57, "magnetic_order": "none", "formation_energy_with_spin_orbit_eV_per_atom": -0.763, "band_gap_with_spin_orbit_eV": 0.0, "states_at_fermi_level_with_spin_orbit_per_eV_per_atom": 0.27, "dimensions_of_bonding": 3, "is_polar": true, "nearest_neighbours_Å": {"Sc–Au": 2.76, "Pt–Au": 2.81, "Sc–Pt": 2.81}, "neighbours": {"Sc": "6 Au (1 at 2.76, 1 at 2.89 and 4 at 2.92 Å), 4 Pt at 2.81 Å and 4 Sc at 3.53 Å", "Pt": "4 Sc at 2.81 Å and 6 Au (1 at 2.81, 1 at 2.84 and 4 at 2.90 Å)", "Au1": "2 Sc at 2.76 and 2.89 Å, 4 Au at 2.84 Å and 4 Pt at 2.90 Å", "Au2": "2 Pt at 2.81 and 2.84 Å, 4 Au at 2.84 Å and 4 Sc at 2.92 Å"}, "shortest_distances_of_other_pairs_Å": {"Pt–Pt": 3.53}, "lowest_mixture_of_other_formulas": [{"formula": "Sc2Pt5Au", "space_group": "Pbam", "share_of_atoms": 0.4, "formation_energy_eV_per_atom": -1.063, "structure_is_by_analogy": true}, {"formula": "ScAu4", "space_group": "I4/m", "share_of_atoms": 0.375, "formation_energy_eV_per_atom": -0.582, "structure_is_from": "the Materials Project"}, {"formula": "ScAu2", "space_group": "I4/mmm", "share_of_atoms": 0.225, "formation_energy_eV_per_atom": -0.874, "structure_is_from": "the Materials Project"}], "energy_above_that_mixture_meV_per_atom": 68}, "notes_on_the_results": {"notes": ["No lower state came from starting with parallel spins."]}, "run_times": {"relaxation_and_ground_state": ["The learned potential PET-MAD, first guess at the structure, which DFT may not use (4 atoms): 13 s on 4 vCPUs (Intel Xeon).", "r²SCAN single point, 4 runs (4 atoms): from 6 s (490 k-points, light settings) to 12 s (128 k-points, spin-polarised) on 4 vCPUs (Intel Xeon), summing to 35 s.", "r²SCAN relaxation (4 atoms, 512 k-points, 6 steps): 12 s on 4 vCPUs (Intel Xeon).", "r²SCAN relaxation (4 atoms, 3,042 k-points, 4 steps): 22 s on 16 vCPUs (Intel Xeon).", "r²SCAN single point with band energies (4 atoms, 640 k-points, bands at 270 k-points): 12 s on 4 vCPUs (Intel Xeon).", "r²SCAN single point with density of states (4 atoms, 1,944 k-points): 34 s on 4 vCPUs (Intel Xeon).", "r²SCAN+SOC single point with density of states (4 atoms, 1,944 k-points): 21 s on 16 vCPUs (Intel Xeon).", "Together these used 19 vCPU-minutes."]}}